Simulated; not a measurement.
{"formula": "TiNb", "space_group": "P2_1/m", "property": "magnetic ground state among collinear orders", "method": {"name": "r²SCAN", "program": "dft", "known_error": "On metals with no moment on V to Ni or in an f shell in our tests, it told rightly whether a magnet has a net moment or is an antiferromagnet in 4 of 7, gave moments to 7 of 18 that have no magnetic order, and made weak magnets' moments several times too large. Its competing phases and elements may have used one too. Put on one zero, their energies agreed within 0.13 meV per atom in nine of ten, but about one magnetic run in fifty ended in another state."}, "notes": ["The moments are spins alone, and a site's is that within a sphere whose radius is about 0.4 of its atom's shortest bond.", "A label such as Ti1 counts that element's sites, in the structure's order."], "caution": "Some of these results are doubtful; see the notes after them.", "values": {"magnetic_order": "antiferromagnetic", "kind_of_order_is_decided_in_this_method": false, "net_moment_μB_per_formula_unit": 0.0, "site_moments_μB": {"Ti1": [0.48, -0.48], "Ti2": [0.21, -0.21], "Ti3": [0.28, -0.28], "Nb2": [0.15, -0.15], "Nb3": [0.04, -0.04]}, "list_of_orders": [{"order": "the ground state's order (spins opposed in all of the Ti2–Ti3 pairs at 2.88 Å)", "energy_meV_per_magnetic_atom": -0.4}, {"order": "no moments", "energy_meV_per_magnetic_atom": 0}]}, "structure": {"cell": {"a": 5.703, "b": 4.609, "c": 8.518, "beta": 109.69}, "sites": [["Ti", "2e", 0.1043, 0.25, 0.4144], ["Ti", "2e", 0.6063, 0.25, 0.4173], ["Ti", "2e", 0.6366, 0.25, 0.0862], ["Nb", "2e", 0.1358, 0.25, 0.7501], ["Nb", "2e", 0.1361, 0.25, 0.0824], ["Nb", "2e", 0.6285, 0.25, 0.7529]], "relaxed_in": "r²SCAN", "starting_structure": "a calculated one from the Open Quantum Materials Database"}, "ground_state": {"method": "r²SCAN", "program": "dft", "energy_above_hull_meV_per_atom": 48}, "notes_on_the_results": {"notes": ["By their coarse meshes of k-points, the list's energies can be several meV off.", "Another structure of this formula, one from OQMD in space group P2_1/m too but with its atoms arranged differently, lies 8 meV per atom below the crystal.", "The magnetic order is undecided, since the lowest states are too close to rank with confidence. The values are for one of them. Spins are opposed in all of the Ti3–Ti3 pairs at 2.89 Å and in all of the Ti1–Ti3 pairs at 3.15 Å. The spins form alternating (001) layers, 1.4 to 2.6 Å apart. DFT often gives a metal weak moments that the real one lacks, so this one's may not be real.", "This is the lowest state found from 13 collinear starts. The list's distances and energies, per magnetic atom, are from rougher runs with fewer k-points, on the structure relaxed from parallel spins. With the two compared states relaxed and with the full k-points, this state lies 1.3 meV per magnetic atom below the state without moments. The atoms that count as magnetic here are 2/3 of the Ti."]}}